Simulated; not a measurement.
{"film": "amorphous In–Ga–Zn oxide (In:Ga:Zn = 1:3:6)", "defect": "one added H", "method": "Plane-wave PAW DFT in VASP 6.6.1, with the potentials In_d, Ga_d_GW, Zn, O and H, at 450 eV, in a periodic amorphous cell of about 72 metal atoms, made self-consistent at the one k-point (¼, ¼, ¼). Each run begins with a rough one in PBEsol, which in a charged cell gives a BRMIX warning, as it starts from neutral atoms. Every run is a single point at a structure that r²SCAN relaxed in our DFT code, in a cell that a learned potential had quenched. A defect's structure is a minimum from a search about one site. It needn't be the lowest there, nor its charge the stable one. The cell has one defect for about 100 O, and a uniform background cancels any charge. Its O are matched to the perfect film's by the least movement, which also names any vacant site, and a distance from the defect is from the nearest of that site and its H. r²SCAN and LAK are meta-GGAs, and HSE06 is a screened hybrid. A shift is a core electron's binding energy, as XPS sees it, less its element's mean in the perfect cell. An initial-state shift has no hole, and is that of the depth of r²SCAN's 1s level, for the metals too. A shift with the hole comes from the cost in total energy of taking an electron from one atom's O 1s, In 3d, Ga 2p or Zn 2p shell and out of the cell, while the valence electrons relax, without spin, and the atoms and the other core electrons are held. That cost less the 1s level's depth is set against its mean over eight O, or two atoms of that metal, drawn at random from the perfect cell, and the difference is added to the initial-state shift. A defect's cell is aligned with the perfect one on the levels of the half of the atoms that lie furthest from the defect. The atoms described are any hydroxyl's O, the nearest metal to any H on metal and, where electrons are trapped, the nearby metal or pair of metals whose spheres gain most s electrons in r²SCAN. Beside an H, those must also match the metals that hold the electrons in our DFT code. If that leaves no O or no metal, the most changed one is added, which is that within 4 Å whose 1s level the defect moves most, up or down. In, Ga and Zn count as bonded to O within 2.65, 2.35 and 2.5 Å, and to H within 2.45, 2.2 and 2.25, and H to O within 1.3.", "film's_making": "The film is modelled by 8 cubic, periodic and stoichiometric cells of 154 atoms, with no surface and no hydrogen of their own. A learned potential cooled each from a melt, at 10 K/ps from 1,900 to 700 K, at no pressure. r²SCAN relaxed the cells to zero pressure, though a cube keeps a shear stress of about 1 GPa, and aged them: it put a vacancy (neutral, and +2) or a proton at each O, or a hydride beside each metal atom, relaxed, undid that and relaxed again, and kept any form that was over 0.04 eV lower with no O–O or metal–metal bond. A wider search can still find lower ones. A sputtered or ALD film isn't made so, and its structure may differ.", "known_errors": "An initial-state shift can have the wrong sign beside a defect: in our first 450 or so defects, r²SCAN's hole added 0.4 to 1.0 eV at a hydroxyl, and took 0.3 to 1.0 eV from a metal with trapped electrons, 0.2 ± 0.1 from a hydride's metal and 0.1 ± 0.2 from an O beside a vacancy. Beside a charged defect that was alone, with no free carriers, the shifts would be roughly 0.2 eV higher for each positive charge and lower for each negative one, which can be 100% of them, and that isn't added. The few drawn atoms leave the zero of the shifts with a hole unsure by about 0.04 eV, or 8% of a shift of 0.5 eV. In five defects' cells, a cutoff of 600 eV or four k-points moved r²SCAN's shifts by at most 0.01 eV, or 2% of their mean size. Between gases, such shifts were within about 5% of those of PySCF with all electrons, though each metal had only two or three gases. No larger cell was tried, and no second code has repeated a film.", "lab_check": "Against hydroxyls' measured O 1s shifts in eight crystalline hydroxides and oxyhydroxides, r²SCAN's were 14% (0.16 eV) off on average, mostly too small, which passes our bar of 25%. LAK's and HSE06's were 12% off. In amorphous InGaZnO₄, ZnGa₂O₄ and ZnAl₂O₄, seven separations of O 1s from a metal's line, less the same in that metal's own oxide, were 92% (0.23 eV) off in r²SCAN, which misses that bar, though the sources themselves scatter by 0.1 to 0.3 eV. The shifts of metal–metal bonds in GaSe and InSe had the right sign and were 33% too small, but are too few for a test. No shift at a vacancy or a hydride was checked.", "series": "XPS shifts: added H atoms in amorphous In–Ga–Zn oxide (In:Ga:Zn = 1:3:6)", "cell": {"name": "cell 5, site 100", "atoms_with_no_defect": "In7 Ga21 Zn42 O84", "side_Å": 12.36, "film's_density_g/cm³": 5.44}, "charge": "−1", "hydrogen_is": "H on metal", "atoms_within_4_Å_of_the_defect_or_described_below,_by_their_numbers_in_this_cell,_xyz_in_Å": "H 154: 0.00 0.00 0.00; Zn 57: -0.44 1.44 0.46; Zn 32: -1.08 -0.15 -1.48; O 141: 0.26 -1.90 1.26; Zn 66: 1.93 -1.68 0.42; O 125: -2.12 -1.45 -0.39; O 78: 0.50 0.54 -2.50; O 100: -1.50 1.95 -1.31; Ga 19: -0.94 -2.78 0.26; O 95: 0.95 2.79 0.27; O 84: -1.08 1.86 2.29; O 72: 2.93 -0.82 -0.92; O 108: 2.83 0.80 1.37; In 5: 2.51 0.96 -2.01; Ga 21: -3.10 -0.78 1.02; Ga 27: -0.16 2.40 -2.61; O 88: -2.24 -0.92 2.63; Zn 38: 0.53 -1.94 3.17; O 90: -2.32 -0.17 -3.00; Ga 25: -1.36 0.42 3.52; Ga 7: 2.38 2.61 1.46; O 131: -3.58 1.00 0.94; O 70: -0.39 -3.75 -1.20; O 120: 0.43 -0.06 3.95", "about_this_form": ["This form came from a search for H on metal, which usually isn't the lowest at this charge: in r²SCAN a hydroxyl beside a metal–metal bond is often lower.", "The film doesn't go back once this defect is undone, so its changes include a lasting rearrangement."], "atoms": [{"line": "O 1s of atom 141", "is": "the most changed O within 4 Å", "neighbours_(and_how_many_O_each_metal_has)": "Ga at 1.78 Å (4 O), Zn at 1.89 Å (4 O), Zn at 1.94 Å (4 O); H at 2.30 Å", "from_the_defect_Å": 2.3, "in_the_perfect_film": "Ga at 1.87 Å (4 O), Zn at 1.93 Å (4 O), Zn at 2.01 Å (4 O)", "moved_from_there_Å": 1.28, "initial-state_shift_in_r²SCAN_eV": -0.74, "of_which_the_change_from_the_perfect_film_eV": -0.78, "shift_with_the_hole_eV": {"r²SCAN": -0.57, "LAK": -0.61, "HSE06": -0.62}}, {"line": "Zn 2p of atom 57", "is": "the nearest metal to an H on metal", "neighbours": "O at 1.95, 1.98 and 2.12 Å; H at 1.57 Å; nearest metal Zn at 2.58 Å", "from_the_defect_Å": 1.57, "in_the_perfect_film": "O at 2.00, 2.01, 2.01 and 2.19 Å; nearest metal Zn at 2.68 Å", "moved_from_there_Å": 0.39, "initial-state_shift_in_r²SCAN_eV": 0.7, "of_which_the_change_from_the_perfect_film_eV": 0.0, "shift_with_the_hole_eV": {"r²SCAN": 0.31, "LAK": 0.3, "HSE06": 0.27}}], "other_atoms_within_4_Å": {"columns": "the atom (and its neighbours), its distance from the defect in Å, its initial-state shift in r²SCAN, and the change in that from the perfect film, in eV", "rows": ["Zn 32 (4 O and 1 H, was 4 O) 1.84 0.01 -0.03", "Zn 66 (4 O) 2.60 -0.05 0.06", "O 125 (Ga2Zn) 2.60 -0.13 -0.04", "O 78 (InGaZn2) 2.61 -0.04 -0.19", "O 100 (GaZn3) 2.79 -0.32 -0.12", "Ga 19 (4 O) 2.94 -0.56 -0.47", "O 95 (Ga2Zn) 2.96 0.45 -0.10", "O 84 (GaZn3) 3.14 0.62 0.23", "O 72 (InZn2, was InGaZn2) 3.18 -0.39 0.03", "O 108 (InGaZn) 3.24 -0.09 -0.20", "In 5 (5 O) 3.35 0.21 0.00", "Ga 21 (4 O) 3.36 0.07 0.03", "Ga 27 (5 O) 3.55 0.14 0.00", "O 88 (Ga2Zn) 3.57 -0.02 0.09", "Zn 38 (4 O) 3.76 -0.13 -0.27", "O 90 (InZn3) 3.79 -0.58 0.01", "Ga 25 (4 O) 3.80 0.14 0.06", "Ga 7 (4 O) 3.82 -0.04 -0.12", "O 131 (Ga2Zn) 3.83 0.37 0.13", "O 70 (GaZn3) 3.96 -0.10 -0.04", "O 120 (InGaZn2) 3.97 0.36 -0.05"]}, "initial-state_shifts_in_r²SCAN_of_the_cell's_84_O": {"mean_change_from_the_perfect_film_of_the_13_within_4_Å_eV": -0.08, "greatest_eV": {"here": 1.1, "at_the_same_sites_in_the_perfect_film": 1.12}, "number_over_+0.8_eV": {"here": 2, "at_the_same_sites_in_the_perfect_film": 2}}, "rough_addition_to_the_shifts_beside_the_defect_if_it_were_alone,_with_no_background_or_free_carriers,_as_a_point_charge_in_the_film's_calculated_static_permittivity_eV": -0.23, "mean_seconds_for_one_hole_on_16_vCPUs,_with_the_last_two_starting_from_r²SCAN's_orbitals": {"the start in PBEsol": 142, "r²SCAN": 221, "LAK": 256, "HSE06": 1859}, "run_times": ["r²SCAN ground state, with core levels and field gradients, in VASP, 2 runs (154 to 155 atoms): 251 to 549 s each on 16 vCPUs (AMD EPYC).", "single points with a core hole in r²SCAN, then LAK, then HSE06, in VASP, 2 runs (155 atoms): 1,956 to 3,003 s each on 16 vCPUs (AMD EPYC).", "LAK ground state, with core levels and field gradients, in VASP (155 atoms): 569 s on 16 vCPUs (AMD EPYC).", "HSE06 ground state, with core levels and field gradients, in VASP (155 atoms): 2,643 s on 16 vCPUs (AMD EPYC)."]}